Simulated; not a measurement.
{"formula": "Mg3Al14O24", "space_group": "Cm", "property": "point defect", "of": {"defect": "Al on Mg's site", "site": ["Mg", "2a", 0.1724, 0, 0.4174]}, "method": {"name": "HSE06 supercell at one k-point, with the atoms held where r²SCAN left them after a search in PBEsol, and corrected for its size", "program": "VASP 6.6.1, with our DFT code for the band gap and the permittivities, and pydefect 0.10.1 for the correction", "known_error": "This sort of defect wasn't checked systematically, but donors' levels deeper than 0.1 eV were 0.3 eV from measured ones on average, and anion vacancies' 0.5 eV."}, "notes": ["Only the nearest neighbours are listed, so longer bonds may be left out.", "The remaining notes are on the crystal's structure and ground state.", "The gap in r²SCAN is typically 20 to 30% too narrow, by our tests."], "caution": "Some of these results are doubtful; see the notes after them.", "structure": {"cell": {"a": 18.573, "b": 5.679, "c": 8.019, "beta": 114.62}, "sites": [["Mg", "2a", 0, 0, 0], ["Mg", "2a", 0.1724, 0, 0.4174], ["Mg", "2a", 0.5067, 0, 0.755], ["Al", "2a", 0.0913, 0, 0.7106], ["Al", "2a", 0.3333, 0, 0.3383], ["Al", "2a", 0.4166, 0, 0.0467], ["Al", "2a", 0.588, 0, 0.2076], ["Al", "2a", 0.668, 0, 0.672], ["Al", "2a", 0.752, 0, 0.3736], ["Al", "2a", 0.8396, 0, 0.0851], ["Al", "2a", 0.9195, 0, 0.5448], ["Al", "4b", 0.004, 0.2481, 0.3804], ["Al", "4b", 0.1732, 0.2453, 0.0374], ["Al", "4b", 0.3337, 0.242, 0.7231], ["O", "2a", 0.0773, 0, 0.462], ["O", "2a", 0.0963, 0, 0.953], ["O", "2a", 0.2467, 0, 0.1356], ["O", "2a", 0.2669, 0, 0.6333], ["O", "2a", 0.4134, 0, 0.8079], ["O", "2a", 0.4235, 0, 0.2989], ["O", "2a", 0.5816, 0, 0.4526], ["O", "2a", 0.5979, 0, 0.9872], ["O", "2a", 0.7517, 0, 0.1263], ["O", "2a", 0.7557, 0, 0.6238], ["O", "2a", 0.9064, 0, 0.7604], ["O", "2a", 0.9242, 0, 0.3048], ["O", "4b", 0.0005, 0.2216, 0.608], ["O", "4b", 0.0052, 0.2798, 0.151], ["O", "4b", 0.1614, 0.2519, 0.7937], ["O", "4b", 0.1711, 0.2807, 0.279], ["O", "4b", 0.3358, 0.2706, 0.4615], ["O", "4b", 0.3471, 0.2528, 0.9654]], "relaxed_in": "r²SCAN", "starting_structure": "a calculated one from the Materials Project"}, "values": {"host_band_gap_eV": 6.43, "stable_charges": [1, 0], "further_charges_may_be_stable": true, "transition_levels": [{"charges": "+1/0", "above_valence_band_eV": null, "below_conduction_band_eV": null}]}, "ground_state": {"method": "r²SCAN", "program": "our DFT code", "energy_above_hull_meV_per_atom": 21, "magnetic_order": "none"}, "notes_on_the_results": {"notes": ["Charges from +1 to −1 were calculated, in a supercell of 82 atoms whose images lie 9.7 Å apart. There, at one mean-value k-point, away from Γ, VASP relaxed 13 defect structures with PBEsol, and then, with r²SCAN, the best at each charge that the defect held. A relaxation stops, often at its first step in the second functional, once it is predicted to gain under 4 meV more in the first or 8 meV in the second, and that gain is counted. One that runs out of steps may have up to 50 meV left. The size correction (after Kumagai and Oba) uses a static permittivity of 8.1 to 8.6 by axis. Of three sites it is on the one that is lowest at a charge of +1, by 0.35 and 0.82 eV in PBEsol. Its other charges were started only there, and on another site its levels may differ.", "VASP then ran HSE06 on two of the defect's structures and on the perfect cell, with the atoms held. Those are the states that were stable in r²SCAN or might become so, and the hybrid hasn't tested any other charge. The valence-band top is the perfect cell's highest level, moved by r²SCAN's step from its k-point to the true top, and the gap of 6.4 eV is HSE06's by our DFT code.", "As the Fermi level rises through the gap, the defect's charge goes from +1 to 0. (+1/0) isn't settled: at a charge of 0, the search for a trapped electron found only one that has at most a quarter of its orbital on any one atom, and whose depth this method can't give. It isn't known whether the defect can turn negative.", "Counting from the valence-band top, the study from r²SCAN's energies, in the same gap, has (+1/0) not settled.", "At a charge of +1, it has 4 O at 1.75 to 1.82 Å, where Mg had 4 O at 1.88 to 1.94 Å.", "In HSE06 some of the charge is in a band at a charge of 0, so that state is left out.", "These further numbers aren't settled. A state at a charge of 0 isn't counted, since some of the charge is in a band. If it is counted, then by HSE06's own states, at +1 and 0, (+1/0) lies 0.42 eV inside the conduction band. The energy of an electron in a wide orbital depends on the cell. At its one k-point, the perfect crystal's lowest empty level lies 0.92 eV above the conduction-band bottom, and the electron gains up to 0.17 eV by exchange with itself.", "HSE06 often makes so wide a gap too narrow, by a few tenths of an eV or, in the widest, by over 2 eV, so levels may lie further from one edge or both than is given, and one just inside the true gap may be missed."]}, "run_times": {"this_property": ["Our DFT code, r²SCAN single point (41 atoms, 24 k-points): 41 s on 4 vCPUs (Intel Xeon).", "Our DFT code, HSE06 single point (41 atoms, 16 k-points): 83 s on 16 vCPUs (AMD EPYC).", "Our DFT code, r²SCAN single point with band energies (41 atoms, 48 k-points, bands at 4 k-points): 14 s on 16 vCPUs (AMD EPYC).", "Our DFT code, r²SCAN DFPT Γ-point phonons, permittivity and Born charges with their ground state (41 atoms, 24 k-points, further k-points of its own for the field's response): 1.9 min on 16 vCPUs (AMD EPYC).", "pydefect, finite-size charge corrections, 17 runs: 2 to 4 s each on 4 vCPUs (AMD EPYC), summing to 39 s.", "Its runs, timed or not, include those on the perfect crystal, and the semilocal search for the defect's structures."]}}